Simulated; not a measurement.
{"formula": "Ag2CrH2F8", "space_group": "C2/m", "property": "orbital make-up of the electronic states", "method": {"name": "r²SCAN+U (U = 1 eV on Cr), with Löwdin's projections of the states", "program": "our DFT code", "known_error": "In our tests on eleven compounds of Cr to Ni, VASP's U, which acts on other orbitals than our DFT code's, gave the d states 1 to 9 points more of the valence edge, in one made the lowest empty state another band's, and moved the d states' centre up by up to 0.4 eV and the anion's p down by up to 0.6 in the five where those were compared, while another choice of orbitals often changes a share by 10 to 60% of itself."}, "notes": ["Our DFT code projects the states on free atoms' orbitals, made orthogonal by Löwdin's method, and our own script averages over energy, so counts and shares are approximate.", "A shell's centre is the mean energy of the middle 80% of its filled states, over all its element's atoms, and its marks are the means around their 10% and 90% points. Its count includes its share of the bonds, so a formally empty shell has one too.", "What a shell has below the lowest energy that is counted, as in the 2s bands of N, O and F, is left out, so its count can be short.", "Energies are from the Fermi level, and states are counted down to −12 eV. A shell may have gaps between its marks, so its centre is a mean and needn't be a level. Weight in a distant band can pull a mark far out, and the centre too.", "The U lowers the filled states of the shell that it acts on and raises the empty ones, so these figures depend on its size.", "Densities of states are of both spins, and are converged to about 5%, except beside narrow peaks and in dips. Those at the Fermi level are averaged over about 0.1 eV, so beside a steep edge they take in its tail.", "The rest of the states lies in shells that aren't named, such as most elements' outer s, or in no orbital, as between the atoms. Most metals' empty p shells aren't projected on, so their neighbours' counts and shares take in part of that weight.", "The remaining notes are on the crystal's structure and ground state.", "r²SCAN+U can choose the wrong magnetic order, or give one to a crystal that really has none."], "caution": "The crystal's structure or ground state is in some doubt; see the notes after the results.", "structure": {"cell": {"a": 7.362, "b": 8.231, "c": 5.485, "beta": 116.1}, "sites": [["Ag", "4g", 0, 0.2635, 0], ["Cr", "2c", 0, 0, 0.5], ["H", "4i", 0.3414, 0, 0.2829], ["F", "4i", 0.15, 0, 0.2929], ["F", "4i", 0.4582, 0, 0.2425], ["F", "8j", 0.1603, 0.1643, 0.7368]], "relaxed_in": "r²SCAN+U (U = 1 eV on Cr)", "starting_structure": "a calculated one, made by putting other elements into a structure from the Materials Project or the Crystallography Open Database and relaxing it with the learned potential PET-OMat"}, "values": {"filled_shells": {"Ag 4d": {"electrons_per_atom": 9.7, "centre_eV": -1.16, "lower_mark_eV": -3.5, "upper_mark_eV": -0.5}, "Cr 3d": {"electrons_per_atom": 3.8, "centre_eV": -2.67, "lower_mark_eV": -5.4, "upper_mark_eV": -0.3}, "H 1s": {"electrons_per_atom": 0.3, "centre_eV": -7.76, "lower_mark_eV": -8.0, "upper_mark_eV": -6.5}, "F 2p": {"electrons_per_atom": 5.6, "centre_eV": -4.0, "lower_mark_eV": -6.1, "upper_mark_eV": -2.2}}, "states_at_the_fermi_level_per_eV_per_atom": 0.26, "mean_states_per_eV_per_atom_in_ranges_from_the_fermi_level": {"−1.5 to 0 eV": 1.13, "−0.3 to 0 eV": 0.43, "0 to 0.3 eV": 0.25, "0 to 1.5 eV": 0.051}, "shares_at_the_fermi_level_percent": {"Ag 4d": 50, "F 2p": 28, "Cr 3d": 20, "the rest": 2}, "states_at_the_fermi_level_per_eV_per_atom_of_its_element": {"Ag 4d": 0.85, "Cr 3d": 0.7, "H 1s": 0.001, "F 2p": 0.12}}, "ground_state": {"method": "r²SCAN+U", "program": "our DFT code", "energy_above_hull_meV_per_atom": 5, "magnetic_order": "ferrimagnetic"}, "notes_on_the_results": {"notes": ["Within 1.5 eV of the Fermi level the density of states, per eV and atom and averaged over about 0.1 eV, is highest (2.32) at −0.85 eV. It stays above half of that from −1.13 to −0.63 eV. Within 1.5 eV of the Fermi level it is lowest (0.000) at the upper end of that range.", "The remaining notes are on the crystal's structure and ground state.", "The electrons with a U may settle in several states, and this is the lowest that a search found in this cell.", "The ground state's Fermi level lies about 0.3 eV below a gap of about 3.2 eV, with 1 hole between them for every 13 atoms.", "The crystal comes out as a metal with its U, which suits insulators: a U favours moments, and an order of charges or orbitals that would open a gap can be missed."]}, "run_times": {"this_property": ["Our DFT code, r²SCAN+U single point with density of states (13 atoms, 7×7×7 k-mesh, 13×13×13 k-mesh for the density of states, spin-polarised): 1.8 min on 16 vCPUs (Intel Xeon)."]}}